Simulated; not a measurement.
{"formula": "LuPtBi", "space_group": "F-43m", "property": "sound speeds, the Debye temperature, and rough estimates of the thermal conductivity", "method": {"name": "Christoffel's equation for sound, starting from the crystal as relaxed in optB88-vdW", "program": "VASP 6.6.1", "run_in": "optB88-vdW", "by_quantity": ["Debye temperature, longitudinal speed of sound, transverse speed of sound: optB88-vdW, from the elastic constants"], "in_general": "The elastic constants, from strained cells in the ground state's own method, give the speeds and the Debye temperature. Cahill's model gives the conductivity of a glass, and Slack's formula a rough one for the crystal, with no scattering calculated and the anharmonicity guessed from Poisson's ratio. In our test on 51 measured crystals, with r²SCAN's elastic constants, Slack's was typically off by a factor of 2.6, either way. The ground state's own program gives the stresses. Our own scripts fit the elastic constants to them, and apply the published formulas."}, "structure": {"cell": {"a": 6.668}, "sites": [["Lu", "4a", 0, 0, 0], ["Pt", "4c", 0.25, 0.25, 0.25], ["Bi", "4b", 0.5, 0.5, 0.5]], "relaxed_in": "optB88-vdW", "starting_structure": "a calculated one from the Materials Project"}, "values": {"longitudinal_sound_speed_of_a_polycrystal_in_km/s": 3.37, "shear_sound_speed_of_a_polycrystal_in_km/s": 1.74, "Debye_mean_of_the_sound_speeds_in_km/s": 1.94, "highest_sound_speed_in_any_direction_in_km/s": 3.39, "lowest_sound_speed_in_any_direction_in_km/s": 1.7, "acoustic_impedance_of_a_polycrystal_in_MRayl": 43.7, "Debye_temperature_from_the_elastic_constants_in_K": 199, "least_lattice_thermal_conductivity_at_300_K_by_Cahill's_model_in_W/(m_K)": 0.43, "lattice_thermal_conductivity_at_300_K_by_Slack's_formula_in_W/(m_K)": null}, "notes_on_the_results": {"notes": ["Sound, from the elastic constants by VASP's optB88-vdW: in a polycrystal 3.37 km/s lengthwise and 1.74 in shear, from a bulk modulus of 95.3 GPa, a shear modulus of 39.1 GPa and a density of 12.97 g/cm³. Its acoustic impedance is 43.7 MRayl.", "The three waves' speeds in km/s are 3.34, 1.76 and 1.76 along a. Over all directions they range from 1.70 to 3.39.", "Debye temperature: 199 K, from a mean speed of 1.94 km/s, which is over the single crystal's directions and weights the slowest waves most.", "Cahill's model gives 0.43 W/(m K) at 300 K for the conductivity that its lattice would have as a glass, which is roughly the least that it could have.", "In optB88-vdW it is a metal, whose electrons carry and scatter heat, so Slack's estimate is left out."]}, "run_times": {"this_calculation": ["The learned potential PET-OMat, finite-difference Hessian to precondition DFT's relaxation, 2 runs (3 atoms): 7 s each on 4 vCPUs (AMD EPYC).", "VASP, optB88-vdW relaxation in a fixed cell for the elastic constants, 2 runs (3 atoms, 16×16×16 k-mesh): 4.5 min (2 steps) and 5.6 min (3 steps) on 16 vCPUs (AMD EPYC).", "Together these used 2.7 vCPU-hours."]}}